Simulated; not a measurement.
{"material": "amorphous Be₀.₉Ge₀.₁O₁.₁ on 4H-SiC", "family": "amorphous insulators on GaN and silicon carbide", "design": {"channel": "4H-SiC", "host": "Be", "guest": "Ge", "share": 0.1, "nitrogen": 0}, "what": "one cell of amorphous Be₀.₉Ge₀.₁O₁.₁", "formula": "Be62Ge7O76", "method": "Quenched from the melt with the learned potential PET-MAD, which also gave the vibrations, and relaxed with its cell in r²SCAN (our DFT code). The gap with vibrations is from one snapshot, so its difference from the gap at rest is noisy. A gap is at Γ. It passes over one filled level for every 20 anions, and up to as many empty ones that are spread over fewer than ten atoms. The optical permittivity is from r²SCAN in VASP.", "check_against_measurements": {"summary": "Barriers for holes were compared with 18 photoemission values from three groups, mostly of simple oxides on GaN. A change of insulator within one group's values was 0.63 eV off, against 1.03 eV for predicting no change, but among the metal oxides alone it was hardly better than predicting no change. Barriers for electrons failed the same check (1.6 eV off, no better than no change), and oxynitrides, the interface's own dipole and the other properties are unchecked.", "properties": {"barrier for holes": {"bar": "missed, with an error in a change of 0.63 eV, where 0.5 was allowed and predicting no change gives 1.03", "least_change_taken_as_resolved": "0.65 eV"}}, "failed": {"barrier for electrons": "an error in a change of 1.63 eV, against a bar of 0.50 and 1.60 for predicting no change"}}, "known_limit": "Against 12 measured cases on GaN and SiC, ten of this method's conduction edges were within about 0.8 eV, as often high as low. MgO's was about 3 eV too low, and that of an oxide of Al and Ti 1.5 eV too high. So a change in the barrier for electrons between insulators was no better than predicting none.", "caveats": ["By our own rule, a cell is partly crystallised if its cations' strongest Bragg peak is over half a perfect crystal's. Glassy ones have 0.15 to 0.4 of it, and some lie between.", "The hybrid's gaps of these glasses can miss those of real films by about 2 eV either way. Silica's is 9.9 eV against a measured 8.9 (Afanas'ev and Stesmans, 2000), and MgO's barriers on GaN are 2.3 eV for holes and 0.1 for electrons, against a measured 1.2 and 2.8 (Supardan and colleagues, 2019)."], "quench_ps": 14.7, "partly_crystallised": false, "density_g_cm3": 2.616, "optical_permittivity_zz": 2.605, "gap_ev": {"r2scan": 4.243, "hse06": 5.443, "dielectric_dependent_pbe0": 7.603, "dielectric_dependent_pbe0_with_vibrations": 6.822}, "cations": {"Be": {"anions_around": 3.468, "median_bond_angstrom": 1.592}, "Ge": {"anions_around": 4.0, "median_bond_angstrom": 1.763}}, "largest_force_left_ev_angstrom": 0.038, "structure_from_learned_potential": {"lattice_angstrom": [[11.313, 0.0, 0.0], [0.0, 11.313, 0.0], [0.0, 0.0, 11.313]], "sites_fractional": [["O", 0.0176, 0.8211, 0.9776], ["O", 0.5907, 0.3889, 0.4943], ["O", 0.5743, 0.21, 0.6465], ["Be", 0.5028, 0.6398, 0.3804], ["O", 0.7305, 0.8306, 0.2733], ["O", 0.3808, 0.3354, 0.2071], ["O", 0.5628, 0.9287, 0.4243], ["O", 0.0551, 0.2466, 0.2585], ["O", 0.8821, 0.6659, 0.097], ["O", 0.6177, 0.6165, 0.4555], ["Be", 0.3872, 0.7118, 0.5838], ["O", 0.1535, 0.976, 0.0324], ["O", 0.417, 0.1293, 0.3428], ["Be", 0.5689, 0.0469, 0.103], ["Be", 0.5023, 0.8794, 0.0664], ["O", 0.5602, 0.7542, 0.0399], ["O", 0.1465, 0.4353, 0.8975], ["Be", 0.8674, 0.8879, 0.6035], ["O", 0.7301, 0.034, 0.5662], ["Be", 0.836, 0.5586, 0.6043], ["Be", 0.2431, 0.5534, 0.6756], ["O", 0.6238, 0.1663, 0.4182], ["Ge", 0.0965, 0.9987, 0.6734], ["Ge", 0.0901, 0.2907, 0.8711], ["O", 0.6325, 0.8202, 0.6296], ["Be", 0.1753, 0.7562, 0.7427], ["Be", 0.3424, 0.8324, 0.9078], ["Be", 0.3083, 0.4231, 0.3002], ["O", 0.5097, 0.0104, 0.7541], ["Be", 0.1603, 0.7121, 0.3074], ["Ge", 0.297, 0.0347, 0.3095], ["O", 0.2194, 0.3688, 0.4023], ["Be", 0.1751, 0.7619, 0.5502], ["Be", 0.6158, 0.6639, 0.5932], ["O", 0.9903, 0.059, 0.132], ["O", 0.5204, 0.1754, 0.8796], ["O", 0.7323, 0.6235, 0.661], ["Be", 0.0244, 0.9129, 0.0977], ["O", 0.8096, 0.4957, 0.2386], ["Be", 0.1091, 0.7208, 0.9228], ["Be", 0.679, 0.9086, 0.5182], ["Be", 0.4157, 0.1934, 0.1997], ["Be", 0.4818, 0.1733, 0.7436], ["Be", 0.6025, 0.4474, 0.8417], ["O", 0.1509, 0.476, 0.6107], ["Be", 0.5608, 0.709, 0.9025], ["Be", 0.0912, 0.0985, 0.0444], ["O", 0.9559, 0.8519, 0.2027], ["O", 0.898, 0.6747, 0.357], ["O", 0.7398, 0.4217, 0.8486], ["O", 0.5277, 0.4188, 0.7265], ["O", 0.0673, 0.0068, 0.8212], ["O", 0.2532, 0.685, 0.6378], ["O", 0.4487, 0.7859, 0.8347], ["O", 0.6771, 0.7741, 0.8533], ["Be", 0.7098, 0.3716, 0.9706], ["O", 0.4031, 0.7158, 0.4434], ["Be", 0.6601, 0.1579, 0.5574], ["Be", 0.4691, 0.5552, 0.7546], ["O", 0.7943, 0.2409, 0.5645], ["O", 0.3973, 0.8589, 0.5985], ["Be", 0.5484, 0.0458, 0.8785], ["Be", 0.2843, 0.9876, 0.0679], ["Be", 0.4605, 0.4435, 0.4736], ["Ge", 0.0196, 0.0966, 0.2788], ["Be", 0.8769, 0.3545, 0.552], ["Be", 0.9547, 0.7132, 0.2146], ["Be", 0.2042, 0.6352, 0.1433], ["Be", 0.5046, 0.4373, 0.2333], ["Be", 0.86, 0.3987, 0.7977], ["O", 0.9661, 0.631, 0.5872], ["O", 0.371, 0.899, 0.0215], ["O", 0.9969, 0.464, 0.0866], ["Be", 0.4923, 0.4882, 0.0036], ["O", 0.5748, 0.3725, 0.9749], ["O", 0.272, 0.7187, 0.2313], ["Be", 0.8155, 0.8647, 0.1751], ["O", 0.2132, 0.8178, 0.8631], ["O", 0.8929, 0.0843, 0.3659], ["O", 0.145, 0.0342, 0.348], ["Be", 0.3095, 0.4086, 0.1137], ["Be", 0.8786, 0.5395, 0.1304], ["O", 0.791, 0.3508, 0.0751], ["Be", 0.025, 0.5114, 0.6386], ["Be", 0.8033, 0.7795, 0.3755], ["O", 0.795, 0.8684, 0.0409], ["O", 0.8054, 0.846, 0.4903], ["O", 0.1222, 0.2175, 0.9996], ["O", 0.9386, 0.3321, 0.8932], ["O", 0.3674, 0.4181, 0.5655], ["O", 0.2143, 0.0746, 0.6176], ["O", 0.5403, 0.9472, 0.1885], ["Be", 0.0772, 0.5066, 0.2153], ["Be", 0.2395, 0.4139, 0.5293], ["O", 0.5218, 0.1736, 0.1102], ["Be", 0.5276, 0.2437, 0.9917], ["O", 0.5202, 0.5352, 0.1331], ["O", 0.621, 0.3623, 0.2677], ["Be", 0.0957, 0.5129, 0.9971], ["Be", 0.7418, 0.751, 0.7315], ["O", 0.3576, 0.2438, 0.7237], ["O", 0.5339, 0.5692, 0.8839], ["Be", 0.1116, 0.914, 0.9099], ["Be", 0.8919, 0.7759, 0.0165], ["Be", 0.5937, 0.8587, 0.2816], ["Ge", 0.0673, 0.3381, 0.3811], ["Be", 0.2393, 0.1869, 0.6924], ["O", 0.9089, 0.4394, 0.6742], ["O", 0.2186, 0.4817, 0.1914], ["Be", 0.7331, 0.3944, 0.1972], ["Be", 0.3884, 0.3778, 0.7015], ["O", 0.5128, 0.7308, 0.2671], ["O", 0.4875, 0.6416, 0.6494], ["Be", 0.538, 0.0667, 0.3858], ["Be", 0.2799, 0.4709, 0.892], ["Be", 0.9183, 0.3614, 0.0288], ["Ge", 0.5042, 0.8642, 0.7107], ["O", 0.8143, 0.4766, 0.4796], ["O", 0.3422, 0.8978, 0.3594], ["O", 0.0775, 0.647, 0.2181], ["Ge", 0.8616, 0.1087, 0.5156], ["O", 0.1187, 0.7288, 0.4343], ["Be", 0.993, 0.6804, 0.458], ["O", 0.9556, 0.0093, 0.5951], ["Be", 0.6775, 0.4974, 0.4664], ["O", 0.4315, 0.4938, 0.3498], ["Be", 0.5384, 0.6692, 0.1452], ["O", 0.1113, 0.8423, 0.6421], ["O", 0.0123, 0.4743, 0.3368], ["O", 0.3572, 0.4427, 0.9951], ["O", 0.3295, 0.5031, 0.7694], ["Be", 0.976, 0.7248, 0.703], ["O", 0.8712, 0.8093, 0.7125], ["O", 0.5948, 0.974, 0.9828], ["Be", 0.3744, 0.7645, 0.3068], ["O", 0.0684, 0.6733, 0.7917], ["Be", 0.577, 0.3398, 0.6274], ["Be", 0.6135, 0.2944, 0.3842], ["O", 0.1664, 0.6275, 0.0088], ["O", 0.1207, 0.2423, 0.7338], ["Be", 0.8741, 0.5284, 0.3546], ["Be", 0.681, 0.8537, 0.9687], ["O", 0.3053, 0.0868, 0.1616], ["O", 0.9922, 0.2884, 0.5019], ["Be", 0.4361, 0.8651, 0.4637]]}, "structure_after_r2scan": {"lattice_angstrom": [[11.307, -0.006, 0.134], [-0.006, 11.293, 0.069], [0.134, 0.069, 11.352]], "sites_fractional": [["O", 0.0191, 0.8229, 0.9781], ["O", 0.591, 0.3897, 0.4943], ["O", 0.5708, 0.2088, 0.647], ["Be", 0.506, 0.6413, 0.3818], ["O", 0.7306, 0.8292, 0.274], ["O", 0.3805, 0.3338, 0.2079], ["O", 0.5619, 0.9293, 0.4238], ["O", 0.0625, 0.2472, 0.2603], ["O", 0.8842, 0.6658, 0.0988], ["O", 0.6198, 0.6178, 0.4557], ["Be", 0.3874, 0.7109, 0.5845], ["O", 0.1546, 0.9774, 0.0285], ["O", 0.4159, 0.1259, 0.3397], ["Be", 0.5689, 0.0437, 0.0998], ["Be", 0.5013, 0.8764, 0.0636], ["O", 0.5525, 0.7497, 0.0387], ["O", 0.1475, 0.4377, 0.8982], ["Be", 0.8665, 0.8891, 0.6006], ["O", 0.7294, 0.0346, 0.5647], ["Be", 0.8361, 0.5589, 0.606], ["Be", 0.243, 0.5534, 0.6773], ["O", 0.6194, 0.1668, 0.4203], ["Ge", 0.0949, 0.9996, 0.6708], ["Ge", 0.0919, 0.293, 0.872], ["O", 0.632, 0.8217, 0.6295], ["Be", 0.1747, 0.7587, 0.7409], ["Be", 0.3425, 0.8328, 0.9058], ["Be", 0.3088, 0.4221, 0.3025], ["O", 0.502, 0.0097, 0.7558], ["Be", 0.1613, 0.712, 0.3059], ["Ge", 0.2952, 0.0318, 0.3095], ["O", 0.2201, 0.3688, 0.406], ["Be", 0.1767, 0.762, 0.5474], ["Be", 0.6166, 0.6648, 0.5932], ["O", 0.9938, 0.0618, 0.1342], ["O", 0.516, 0.1738, 0.8803], ["O", 0.7314, 0.6243, 0.6612], ["Be", 0.0249, 0.9145, 0.0964], ["O", 0.8101, 0.4953, 0.2435], ["Be", 0.1102, 0.7229, 0.9223], ["Be", 0.6791, 0.9102, 0.5163], ["Be", 0.4175, 0.193, 0.2005], ["Be", 0.4775, 0.173, 0.7458], ["Be", 0.6029, 0.4448, 0.8399], ["O", 0.1516, 0.4766, 0.6134], ["Be", 0.5611, 0.7081, 0.9027], ["Be", 0.0964, 0.1014, 0.0468], ["O", 0.955, 0.8525, 0.2012], ["O", 0.8991, 0.6747, 0.3583], ["O", 0.7398, 0.4189, 0.847], ["O", 0.5283, 0.4176, 0.7262], ["O", 0.0641, 0.006, 0.8184], ["O", 0.2526, 0.6849, 0.6372], ["O", 0.4488, 0.7832, 0.8333], ["O", 0.6795, 0.7738, 0.8544], ["Be", 0.7091, 0.373, 0.9712], ["O", 0.4033, 0.7137, 0.4444], ["Be", 0.6571, 0.1569, 0.5573], ["Be", 0.4697, 0.5549, 0.7545], ["O", 0.7906, 0.2426, 0.5652], ["O", 0.3966, 0.8583, 0.5979], ["Be", 0.5445, 0.0442, 0.8773], ["Be", 0.284, 0.9874, 0.0667], ["Be", 0.4606, 0.4426, 0.4739], ["Ge", 0.021, 0.0979, 0.2802], ["Be", 0.8751, 0.3547, 0.5539], ["Be", 0.9557, 0.7139, 0.2147], ["Be", 0.2063, 0.6364, 0.1419], ["Be", 0.5041, 0.4348, 0.2334], ["Be", 0.8615, 0.3957, 0.7988], ["O", 0.9669, 0.6312, 0.5879], ["O", 0.3717, 0.9011, 0.017], ["O", 0.9982, 0.4649, 0.0884], ["Be", 0.492, 0.4867, 0.0031], ["O", 0.5742, 0.3701, 0.9745], ["O", 0.2748, 0.7183, 0.2297], ["Be", 0.8151, 0.864, 0.1739], ["O", 0.2144, 0.8202, 0.8595], ["O", 0.8911, 0.0896, 0.3656], ["O", 0.1427, 0.032, 0.3506], ["Be", 0.3094, 0.4072, 0.1153], ["Be", 0.879, 0.5391, 0.1328], ["O", 0.7897, 0.3591, 0.0753], ["Be", 0.0248, 0.511, 0.6384], ["Be", 0.8038, 0.7793, 0.3756], ["O", 0.7956, 0.8684, 0.0402], ["O", 0.8065, 0.8473, 0.4884], ["O", 0.1275, 0.2198, 0.999], ["O", 0.94, 0.3344, 0.8961], ["O", 0.3673, 0.4162, 0.5672], ["O", 0.2146, 0.0777, 0.6171], ["O", 0.5397, 0.9425, 0.1843], ["Be", 0.0788, 0.5073, 0.2171], ["Be", 0.2398, 0.4125, 0.532], ["O", 0.5222, 0.1702, 0.1094], ["Be", 0.5267, 0.2415, 0.9911], ["O", 0.5194, 0.5319, 0.132], ["O", 0.6198, 0.3603, 0.2675], ["Be", 0.0966, 0.5149, 0.9976], ["Be", 0.7419, 0.7508, 0.7312], ["O", 0.3546, 0.2441, 0.7285], ["O", 0.5347, 0.5676, 0.8821], ["Be", 0.1126, 0.9167, 0.9075], ["Be", 0.8936, 0.7758, 0.0172], ["Be", 0.5939, 0.856, 0.2777], ["Ge", 0.0691, 0.337, 0.383], ["Be", 0.2376, 0.1877, 0.694], ["O", 0.909, 0.438, 0.6747], ["O", 0.2196, 0.4817, 0.1933], ["Be", 0.7323, 0.3974, 0.1988], ["Be", 0.3877, 0.3774, 0.7029], ["O", 0.5136, 0.7282, 0.2667], ["O", 0.4875, 0.6416, 0.6487], ["Be", 0.5359, 0.0671, 0.3872], ["Be", 0.2813, 0.4706, 0.893], ["Be", 0.9188, 0.3655, 0.0299], ["Ge", 0.5014, 0.865, 0.7088], ["O", 0.815, 0.4773, 0.4832], ["O", 0.3407, 0.8951, 0.3608], ["O", 0.0791, 0.6483, 0.218], ["Ge", 0.8621, 0.1126, 0.5162], ["O", 0.1199, 0.7285, 0.4331], ["Be", 0.9932, 0.6811, 0.4579], ["O", 0.955, 0.0108, 0.5933], ["Be", 0.679, 0.4985, 0.4677], ["O", 0.4314, 0.4909, 0.3506], ["Be", 0.5342, 0.6659, 0.1447], ["O", 0.1121, 0.8435, 0.639], ["O", 0.0131, 0.4735, 0.3386], ["O", 0.3569, 0.4415, 0.9954], ["O", 0.3302, 0.5035, 0.7696], ["Be", 0.9764, 0.7264, 0.7029], ["O", 0.8707, 0.81, 0.7098], ["O", 0.5975, 0.9736, 0.9789], ["Be", 0.3745, 0.7623, 0.3076], ["O", 0.067, 0.6762, 0.7932], ["Be", 0.577, 0.3386, 0.6271], ["Be", 0.6133, 0.2951, 0.3857], ["O", 0.1687, 0.6293, 0.0081], ["O", 0.1191, 0.245, 0.7341], ["Be", 0.8757, 0.5281, 0.3568], ["Be", 0.6871, 0.8588, 0.9625], ["O", 0.3013, 0.0835, 0.1618], ["O", 0.9902, 0.2855, 0.5032], ["Be", 0.4356, 0.8649, 0.4628]]}, "run_times": ["r²SCAN and HSE06 on the channel's crystal in our DFT code (8 atoms): 8 s on 16 vCPUs (Intel Xeon).", "melt, quench and vibrations of the glass with PET-MAD, 6 runs (145 atoms): 3,187 to 4,800 s each on 4 vCPUs (AMD EPYC).", "r²SCAN relaxation of the glass in our DFT code, 6 runs (145 atoms): 124 to 585 s each on 16 vCPUs (AMD EPYC, Intel Xeon).", "levels of the glass in our DFT code, once with HSE06 and twice with dielectric-dependent PBE0, 6 runs (145 atoms): 192 to 377 s each on 16 vCPUs (AMD EPYC, Intel Xeon).", "melt and quench of the insulator on the channel with PET-MAD, 10 runs (314 atoms): 1,521 to 2,587 s each on 16 vCPUs (AMD EPYC).", "r²SCAN relaxation of the stack in our DFT code, 10 runs (410 atoms): 165 to 643 s each on 16 vCPUs (AMD EPYC, Intel Xeon)."]}